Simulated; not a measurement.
{"formula": "Ag3Mg2SbO6", "space_group": "P3_112", "property": "Pockels effect", "method": {"name": "r²SCAN perturbation theory for χ⁽²⁾, the Raman tensors, the Born charges and the vibrations at Γ, in a clamped cell at 0 K and at low optical frequency", "program": "The DFT code, with our own scripts for combining those by Veithen, Gonze and Ghosez's formula", "known_error": "In our tests on three crystals whose gaps in r²SCAN are under 1.5 eV, CdSe's r was 0.9 times the measured one, GaAs's 1.4 times, and CuCl's had the wrong sign."}, "notes": ["r is in Voigt's notation, with x along a and z along c. Symmetry gives the entries that aren't listed, and all change sign in the inverted crystal.", "Each largest value is over all polarisations of the light and directions of the field. The field's sense, which isn't given, is the one that makes r positive, and its parts' signs follow that.", "A field E changes the refractive index n by −n³rE/2.", "A direction in square brackets is a lattice vector's.", "The values leave out spin–orbit coupling.", "The remaining notes are on the crystal's structure and ground state.", "r²SCAN puts Cu's and Ag's filled d levels too high, so such a compound's gap is typically 0.8 to 1.5 eV too narrow, and can close."], "values": {"largest_r_pm_per_V": 0.0, "largest_n3r_pm_per_V": 0.02, "largest_n3r_over_the_permittivity_along_the_field_pm_per_V": 0.0, "of_the_largest_r": {"light_polarised": "at θ = 79° from z and φ = 60° from x", "field": "along [1 −1 0]", "electrons_part_pm_per_V": 0.0, "ions_part_pm_per_V": 0.0, "clamped_permittivity_along_the_field": 8.87, "vibrations_that_give_most": [{"frequency_cm-1": 393, "part_pm_per_V": 0.03, "kinetic_energy": "66% on Mg and 32% on O"}, {"frequency_cm-1": 395, "part_pm_per_V": -0.02, "kinetic_energy": "51% on Mg and 47% on O"}]}, "r_pm_per_V": {"r22": 0.0, "r41": 0.0}, "electrons_parts_pm_per_V": {"r22": 0.0, "r41": 0.0}, "ions_parts_pm_per_V": {"r22": 0.0, "r41": 0.0}, "refractive_indices_for_light_polarised": {"across c": 2.238, "along c": 2.186}}, "structure": {"cell": {"a": 5.356, "c": 18.71}, "sites": [["Ag", "3a", 0.107, 0.893, "1/3"], ["Ag", "3a", 0.4441, 0.5559, "1/3"], ["Ag", "3a", 0.7813, 0.2187, "1/3"], ["Mg", "3b", 0.4451, 0.5549, "5/6"], ["Mg", "3b", 0.7784, 0.2216, "5/6"], ["Sb", "3b", 0.1118, 0.8882, "5/6"], ["O", "6c", 0.0957, 0.2079, 0.5549], ["O", "6c", 0.1118, 0.5424, 0.1117], ["O", "6c", 0.4314, 0.2074, 0.8883]], "relaxed_in": "r²SCAN", "starting_structure": "a guess, made by putting other elements into another crystal's structure, and relaxing or resizing it with learned potentials"}, "ground_state": {"method": "r²SCAN", "program": "dft", "energy_above_hull_meV_per_atom": 0, "magnetic_order": "none"}, "notes_on_the_results": {"notes": ["The electrons' response keeps r²SCAN's own gap, which is about 1.5 eV on its k-mesh, though a mesh can miss the band edges. The cell is clamped, as above its acoustic resonances, so the part that a piezoelectric strain adds is left out.", "The product n³r is largest for about the same light and field as r.", "The ratio of n³r to the clamped permittivity along the field is largest for about the same light and field as r."]}, "run_times": {"this_property": ["r²SCAN DFPT Raman tensors and χ⁽²⁾ with their ground state (36 atoms, 50 k-points, 98-point k-mesh for the density and further k-points of its own for the field's response): 9.0 min on 16 vCPUs (AMD EPYC).", "r²SCAN DFPT Γ-point phonons, permittivity and Born charges with their ground state (36 atoms, 75 k-points, further k-points of its own for the field's response): 11 min on 16 vCPUs (Intel Xeon).", "Together these used 5.2 vCPU-hours."]}}